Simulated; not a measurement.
{"formula": "CrPt2Cu", "space_group": "I4/mmm", "property": "plasma frequency and Fermi velocity", "method": {"name": "r²SCAN", "program": "Our DFT code and BoltzTraP2 26.3.1", "known_error": "In our tests on 28 metals, its plasma frequencies missed the measured ones by 13% in the median and were mostly too high, most of all in the magnets Fe and FeSn, at 1.7 and 2.6 times the measured."}, "notes": ["BoltzTraP2 interpolated the bands from 1024 irreducible k-points. The sums over the Fermi surface are at 300 K, without spin–orbit coupling, averaged over magnetic domains. The plasma frequency is Drude's, unscreened. All electrons are taken to have one mean free path λ, which isn't calculated. Correlations that make electrons heavier are left out.", "These are the figures of the magnetic order that is given, and can change much with that order.", "The remaining notes are on the crystal's structure and ground state.", "r²SCAN can give a metal moments that are too large, or that the real one lacks, and can choose the wrong order."], "structure": {"cell": {"a": 3.891, "c": 7.358}, "sites": [["Cr", "2a", 0, 0, 0], ["Pt", "4d", 0, 0.5, 0.25], ["Cu", "2b", 0, 0, 0.5]], "relaxed_in": "r²SCAN", "starting_structure": "a calculated one from the Alexandria database"}, "values": {"plasma_frequency_eV": 2.79, "rms_fermi_velocity_1e5_m_per_s": 3.43, "resistivity_times_mean_free_path_1e-16_ohm_m2": 25.5, "lowest_plasma_frequency_eV": 1.94, "highest_plasma_frequency_eV": 3.13, "resistivity_times_mean_free_path_along_best_axis_1e-16_ohm_m2": 21.1, "resistivity_times_mean_free_path_along_worst_axis_1e-16_ohm_m2": 43.6}, "ground_state": {"method": "r²SCAN", "program": "our DFT code", "energy_above_hull_meV_per_atom": 0, "magnetic_order": "antiferromagnetic"}, "repeats": [{"of": "a sum over the Fermi surface", "report": ["Fermi surface at 300 K, on the structure that our DFT code relaxed, by BoltzTraP2 on VASP's bands in r²SCAN without spin–orbit coupling, averaged over magnetic domains.", "The plasma frequency is 3.20 eV in the ab plane and 1.96 along c, with a root mean square of 2.85. The root-mean-square velocity is 3.53 × 10⁵ m/s. On its own k-mesh and at 300 K, this sum has 0.35 states per eV and atom at the Fermi level.", "With one mean free path for all electrons, the resistivity times that path is 21.1 × 10⁻¹⁶ Ω m² in the ab plane and 43.9 along c, with a harmonic mean of 25.5.", "Each run chooses its own uniform k-mesh, which here has 22,400 points, so part of any difference from another run may be the mesh's."], "run_times": {"this_calculation": ["BoltzTraP2, band interpolation and Boltzmann transport, 5 runs (16 atoms, 22 bands): from 5 s (152 irreducible k-points) to 83 s (3,068 irreducible k-points) on 4 vCPUs, summing to 1.9 min."]}}], "notes_on_the_results": {"notes": ["The plasma frequency is 3.13 eV in the ab plane and 1.94 along c, with a root mean square of 2.79. On their own k-mesh, these sums have 0.35 states per eV and atom at the Fermi level.", "The resistivity times λ is 21.1 × 10⁻¹⁶ Ω m² in the ab plane and 43.6 along c, with a harmonic mean of 25.5."]}, "run_times": {"this_property": ["Our DFT code, r²SCAN single point with band energies, 11 runs (16 atoms, 1,152 k-points, spin-polarised): from 73 s (bands at 71 k-points) to 2.2 min (bands at 320 k-points) on 16 vCPUs (AMD EPYC), summing to 19 min.", "BoltzTraP2, band interpolation and Boltzmann transport, 4 runs (16 atoms, 22 bands): from 4 s (71 irreducible k-points) to 10 s (1,024 irreducible k-points) on 4 vCPUs (AMD EPYC), summing to 23 s.", "Together these used 5.2 vCPU-hours."]}}